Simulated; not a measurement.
{"formula": "NiSi64", "space_group": "R-3m", "property": "electric field gradients and quadrupole couplings", "method": {"name": "r²SCAN", "program": "our DFT code", "known_error": "In our tests on 74 crystals, 83 quadrupole couplings of various elements lay typically 10% from the measured ones, and within 25% four times in five, though small ones can be far off."}, "notes": ["The gradients are for atoms at rest. Vzz is the tensor's principal value of largest size. A coupling is the size of eQVzz/h, for the isotope's tabulated quadrupole moment Q (Stone, IAEA, INDC(NDS)-0833, 2021). A site's number counts its element's sites in the structure's order.", "The gradient at Ni is less sure than the known error says. In our repeats of gradients over 0.3 × 10²¹ V/m² that passed our other checks, our DFT code's and VASP's sizes differed by over a quarter at 17 of 48 sites of Ni and 12 of 44 of Ir, against 4% of all others.", "The remaining notes are on the crystal's structure and ground state.", "In an intermetallic compound, boride, carbide or silicide of a transition metal, the gap in r²SCAN can be too wide as well as too narrow."], "values": {"sites": {"Ni": {"Vzz_1e21_V_per_m2": 3.2, "asymmetry": 0.0, "Vzz_axis": "along c", "isotope": "61Ni", "quadrupole_coupling_size_MHz": 12.5, "highest_NQR_line_MHz": 6.27}, "Si1": {"Vzz_1e21_V_per_m2": 0.193, "asymmetry": 0.0}, "Si2": {"Vzz_1e21_V_per_m2": -0.062, "asymmetry": 0.0}, "Si3": {"Vzz_1e21_V_per_m2": 0.065, "asymmetry": 0.48}, "Si4": {"Vzz_1e21_V_per_m2": -0.026, "asymmetry": 0.24}, "Si5": {"Vzz_1e21_V_per_m2": -0.182, "asymmetry": 0.3}, "Si6": {"Vzz_1e21_V_per_m2": -1.45, "asymmetry": 0.07}, "Si7": {"Vzz_1e21_V_per_m2": 0.66, "asymmetry": 0.46}, "Si8": {"Vzz_1e21_V_per_m2": 0.158, "asymmetry": 0.23}, "Si9": {"Vzz_1e21_V_per_m2": 0.104, "asymmetry": 0.32}, "Si10": {"Vzz_1e21_V_per_m2": 0.092, "asymmetry": 0.46}}}, "structure": {"cell": {"a": 15.41, "c": 18.908}, "sites": [["Ni", "3a", 0, 0, 0], ["Si", "6c", 0, 0, 0.1865], ["Si", "6c", 0, 0, 0.3116], ["Si", "18h", 0.0832, 0.9168, 0.3539], ["Si", "18h", 0.0832, 0.9168, 0.4788], ["Si", "18h", 0.0839, 0.9161, 0.8535], ["Si", "18h", 0.0852, 0.9148, 0.978], ["Si", "18h", 0.1664, 0.8336, 0.6439], ["Si", "18h", 0.1665, 0.8335, 0.1473], ["Si", "36i", 0.0003, 0.2502, 0.687], ["Si", "36i", 0.0004, 0.2505, 0.8117]], "relaxed_in": "r²SCAN", "starting_structure": "a calculated one from the Open Quantum Materials Database"}, "ground_state": {"method": "r²SCAN", "program": "our DFT code", "energy_above_hull_meV_per_atom": 28, "magnetic_order": "none"}, "notes_on_the_results": {"notes": ["By Löwdin's projections, Ni's d orbitals hold 9.09 electrons, and dxy + dx²−y² − (dxz + dyz)/2 − dz² is −0.27, with z along the axis of Vzz. These counts move charge from anions to cations, so they compare only between sites with like neighbours, and to about 0.03 electron. A positive imbalance makes Vzz more positive, but uneven p orbitals, which aren't counted, often outweigh it."]}, "run_times": {"this_property": ["Our DFT code, r²SCAN single point with electric field gradients (65 atoms, 32 k-points): 21 s on 16 vCPUs (AMD EPYC).", "Our DFT code, r²SCAN single point (65 atoms, 32 k-points): 30 s on 16 vCPUs (AMD EPYC).", "Together these used 14 vCPU-minutes."]}}